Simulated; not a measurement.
{"material": "amorphous SiO₂/largely crystalline HfO₂ with an oxide layer of 50% Al and 50% Eu", "family": "dipole layers between amorphous silica and largely crystalline hafnia", "design": {"dopant": "Eu", "codopant": "Al", "share": 50}, "added_cations_1e14_per_cm2": {"Al": 3.63, "Eu": 3.63}, "method": "Learned potentials made this structure. NEP89 quenched the two films, and PET-MAD relaxed them, and then, with every mass set to 25 u, melted the middle of the stack at 5000 K, held it at 3200 K for 4.5 ps, cooled it to 1400 K in 9 ps and then to 100 K, and relaxed it. r²SCAN in VASP at 420 eV (PAW, Γ point, dipole correction) then relaxed it for up to 12 steps, towards 0.12 eV/Å. Atoms tagged 0 stayed where the potentials put them, and those tagged 2 moved as one body. A threshold shift is the vacuum step of a blank, which is the same stack with a layer of HfO₂, less this stack's. The learned potential is poor for open 4f shells, so it melted Y in place of Eu, and only the DFT relaxation tells the two apart. There Eu is trivalent, with its 4f electrons held in the core, so their levels are left out of the gap. Our DFT code has no PAW file of Eu, Gd or Yb with 4f in the core, so VASP calculated these cells. The undoped ones are our DFT code's.", "check_against_measurements": "This method missed its check: for six elements, differences between mean shifts were 0.32 V off, where 0.25 was allowed and predicting no change gives 0.44. That supports a large change's direction, and not its size. The other quantities are unchecked. Measured with Al alone, in other stacks: +40 mV for each 10¹⁴/cm² (Suarez-Segovia et al., IEEE Electron Device Letters), and +0.12 V for 0.56 nm of its oxide (Zheng et al., IEEE Transactions on Electron Devices, 2022). No measured shift was compared for Eu.", "limits": "There is no silicon channel, gate metal or fixed charge, and the layer was put at the interface by hand. The potentials have no explicit long-range electrostatics. PET-MAD's energies favour large dipoles more than r²SCAN's do, so it probably exaggerates differences between layers. The slab's free faces can set its gap. The melt's height is fixed by an assumed volume for each oxide, which the added thickness mostly repeats.", "note": "This is one small glass. Its step scatters from glass to glass by 0.6 to 1.2 V, depending on the layer, so only the mean of many is a prediction. A state's shares are of its weight inside VASP's PAW spheres, and another division would give other shares.", "zero_of_the_shifts": "The blank only adds HfO₂ to HfO₂, which should shift nothing, yet its vacuum step lies 0.26 ± 0.05 V from that of the stack with no layer, for an unknown cause. So the zero of these shifts is unsure by about that much, and those from the blank were mostly more negative than the measured ones. This layer's mean shift is negative from the blank and positive from the stack with no layer, so the calculation doesn't show which way it moves a threshold.", "threshold_shift_of_all_cells_V": {"mean": -0.202, "standard_error": 0.072, "cells": 128, "mean_from_the_stack_with_no_layer": 0.062}, "r2SCAN": {"vacuum_step_hafnia_less_silica_eV": -1.2, "slab_gap_eV": 4.085, "highest_filled_state_shares": {"Si": 0.0, "O": 0.92, "Hf": 0.08, "Eu": 0.0, "Al": 0.0}, "lowest_empty_state_shares": {"Si": 0.01, "O": 0.1, "Hf": 0.61, "Eu": 0.27, "Al": 0.0}, "threshold_shift_V": -0.821, "largest_force_left_eV_per_angstrom": 0.115, "dopants": {"Al": {"effective_coordination_number": 4.1, "oxygen_bond_angstrom": 1.788, "share_of_its_oxygens_on_Si": 0.71, "share_of_its_oxygens_on_Hf": 0.29}, "Eu": {"effective_coordination_number": 5.85, "oxygen_bond_angstrom": 2.34, "share_of_its_oxygens_on_Si": 0.7, "share_of_its_oxygens_on_Hf": 0.48}}, "Si_O_Si_bridges": 37, "oxygens_on_one_Si": 22, "O_O_bonds": 0}, "structure_from_the_learned_potentials": {"cell_angstrom": [10.5, 10.5, 29.0], "elements": "Si O Si O Si O Si Si O O O Si O Si O O O Si O O O O Si O Si O O O O Si O O O O O O Si Si Si Si Si O O O O O Si O O O O O O O O O Si O O O Si Si O O O Si O Si O O Si Si O O Hf Hf O O Hf O Hf O O O O Hf Hf O Hf O Hf O O Hf O O O O O Hf O Hf O O O O Hf O O O O Hf O O Hf O O Hf Hf O O Hf O Hf Hf O Hf O O O Hf O O O Hf O O O O O O Hf Hf O O O Eu Al O Eu Eu O Eu Al O O O Al O Al O O O O", "tags": "01010000111111011111110110011001001011101000011110000010000101001101001012122112212112211222111221112121111122121111221112221212122122122212122211111111111111111111", "positions_angstrom": [[3.743, 9.258, 7.308], [4.588, 3.716, 11.156], [0.996, 9.025, 6.466], [2.493, 2.414, 10.41], [5.669, 6.847, 7.474], [3.729, 0.395, 7.521], [1.188, 6.043, 6.147], [9.689, 3.949, 5.915], [10.149, 9.489, 12.471], [8.145, 7.598, 14.945], [7.623, 5.264, 10.745], [8.698, 1.335, 9.374], [1.567, 7.047, 9.82], [1.952, 5.515, 10.157], [6.398, 7.084, 8.899], [5.732, 7.231, 13.879], [4.519, 1.506, 12.494], [6.892, 3.488, 13.726], [0.479, 4.711, 9.955], [7.478, 9.181, 12.846], [2.899, 3.374, 13.377], [9.497, 3.841, 12.33], [3.985, 4.706, 6.268], [7.073, 3.182, 12.15], [3.648, 0.232, 13.005], [5.349, 4.508, 5.342], [6.988, 3.467, 7.176], [8.77, 2.846, 10.064], [4.197, 9.39, 12.344], [10.188, 5.199, 8.581], [9.614, 4.097, 7.543], [10.367, 1.705, 13.656], [8.946, 6.193, 8.866], [3.477, 3.138, 6.507], [2.488, 5.601, 11.649], [4.702, 2.614, 8.588], [4.366, 3.094, 12.632], [6.903, 8.353, 14.06], [3.721, 3.275, 9.799], [4.295, 1.884, 7.204], [8.26, 3.841, 11.251], [2.595, 9.152, 6.158], [4.532, 5.652, 7.518], [8.241, 4.316, 5.21], [0.747, 9.041, 8.077], [3.028, 4.67, 9.268], [2.337, 4.662, 14.353], [8.222, 7.902, 10.654], [7.611, 2.257, 14.527], [8.18, 1.117, 6.172], [0.695, 7.567, 5.8], [9.844, 1.242, 8.181], [0.072, 10.287, 5.978], [0.232, 5.026, 5.329], [1.524, 9.42, 10.612], [2.716, 5.594, 5.743], [6.854, 4.629, 6.024], [5.634, 1.477, 6.391], [7.288, 1.22, 8.583], [8.796, 0.244, 10.519], [9.772, 1.103, 6.53], [10.292, 0.734, 14.953], [5.046, 8.304, 6.971], [3.22, 8.6, 8.701], [7.815, 4.708, 14.324], [7.739, 6.651, 9.822], [6.85, 6.189, 6.534], [1.714, 8.542, 9.284], [0.929, 5.877, 7.758], [10.278, 2.436, 5.731], [1.205, 9.538, 12.194], [7.044, 1.832, 7.086], [0.764, 9.952, 15.28], [3.042, 3.045, 21.777], [2.862, 2.981, 19.627], [1.793, 6.537, 23.364], [5.896, 4.792, 23.788], [9.548, 4.858, 20.186], [0.89, 5.711, 17.204], [0.647, 4.788, 23.79], [1.794, 3.04, 23.364], [6.261, 9.591, 14.997], [8.292, 3.039, 21.778], [9.159, 1.315, 19.988], [4.097, 2.99, 17.981], [9.705, 8.288, 22.259], [7.044, 3.04, 23.364], [6.166, 4.871, 16.506], [10.316, 1.506, 18.126], [0.649, 8.288, 23.784], [4.456, 8.292, 22.259], [5.571, 10.041, 21.974], [9.359, 3.181, 18.122], [7.845, 5.946, 16.148], [9.492, 10.111, 17.994], [0.649, 1.29, 23.787], [8.29, 6.543, 21.777], [1.496, 1.721, 18.999], [4.362, 6.342, 18.053], [5.52, 8.362, 18.509], [3.09, 4.793, 23.736], [2.974, 6.449, 19.589], [0.319, 6.536, 21.974], [6.436, 7.441, 16.918], [3.585, 8.401, 15.531], [9.708, 4.893, 16.044], [8.354, 9.843, 19.695], [1.526, 7.142, 18.453], [0.321, 3.04, 21.973], [3.04, 10.039, 21.776], [9.626, 8.295, 20.157], [9.706, 4.788, 22.261], [7.181, 8.028, 19.602], [7.162, 5.138, 19.252], [5.217, 1.191, 18.295], [0.894, 7.355, 15.851], [8.341, 1.293, 23.735], [1.792, 10.038, 23.361], [9.639, 3.585, 14.491], [4.24, 1.454, 20.073], [6.57, 10.296, 18.914], [9.706, 1.29, 22.26], [5.898, 1.29, 23.789], [7.042, 6.541, 23.363], [8.236, 3.322, 19.687], [3.091, 8.29, 23.734], [8.614, 6.593, 19.652], [3.09, 1.292, 23.729], [8.814, 0.044, 15.28], [8.338, 4.791, 23.732], [4.456, 4.791, 22.26], [4.227, 4.719, 20.101], [8.341, 8.29, 23.736], [8.29, 10.042, 21.778], [5.45, 4.479, 18.374], [5.57, 3.04, 21.975], [3.041, 6.54, 21.777], [5.899, 8.293, 23.786], [6.547, 2.698, 18.792], [0.317, 10.039, 21.974], [9.172, 6.745, 17.629], [4.458, 1.29, 22.258], [7.044, 10.04, 23.365], [5.57, 6.542, 21.972], [1.888, 8.389, 13.191], [4.439, 9.845, 17.564], [1.07, 2.772, 11.964], [8.639, 9.331, 11.549], [5.307, 3.721, 13.829], [9.649, 8.632, 16.347], [3.791, 7.294, 12.458], [0.819, 4.438, 13.856], [4.59, 6.457, 15.784], [1.912, 8.54, 14.987], [3.622, 0.311, 14.613], [2.014, 0.456, 12.568], [2.287, 4.78, 15.995], [7.135, 0.689, 15.248], [5.813, 1.089, 16.312], [4.607, 9.967, 15.773], [10.44, 1.938, 16.067], [4.252, 8.038, 20.035], [1.884, 4.681, 18.828], [3.306, 5.915, 14.067]]}, "structure_after_r2SCAN": {"cell_angstrom": [10.5, 10.5, 29.0], "elements": "Si O Si O Si O Si Si O O O Si O Si O O O Si O O O O Si O Si O O O O Si O O O O O O Si Si Si Si Si O O O O O Si O O O O O O O O O Si O O O Si Si O O O Si O Si O O Si Si O O Hf Hf O O Hf O Hf O O O O Hf Hf O Hf O Hf O O Hf O O O O O Hf O Hf O O O O Hf O O O O Hf O O Hf O O Hf Hf O O Hf O Hf Hf O Hf O O O Hf O O O Hf O O O O O O Hf Hf O O O Eu Al O Eu Eu O Eu Al O O O Al O Al O O O O", "tags": "01010000111111011111110110011001001011101000011110000010000101001101001012122112212112211222111221112121111122121111221112221212122122122212122211111111111111111111", "positions_angstrom": [[3.743, 9.258, 7.308], [4.527, 3.714, 11.152], [0.996, 9.025, 6.466], [2.467, 2.375, 10.323], [5.669, 6.847, 7.474], [3.729, 0.395, 7.521], [1.188, 6.043, 6.147], [9.689, 3.949, 5.915], [10.049, 9.509, 12.481], [7.971, 7.517, 14.838], [7.535, 5.244, 10.69], [8.694, 1.328, 9.376], [1.751, 7.014, 9.911], [1.926, 5.416, 10.132], [6.398, 7.084, 8.899], [5.575, 7.211, 13.731], [4.439, 1.494, 12.446], [6.789, 3.458, 13.691], [0.445, 4.669, 9.915], [7.343, 9.174, 12.774], [2.825, 3.324, 13.411], [9.379, 3.934, 12.325], [3.985, 4.706, 6.268], [6.992, 3.157, 12.113], [3.545, 0.223, 12.933], [5.349, 4.508, 5.342], [6.988, 3.467, 7.176], [8.766, 2.832, 10.081], [4.084, 9.384, 12.247], [10.188, 5.199, 8.581], [9.614, 4.097, 7.543], [10.235, 1.723, 13.549], [8.946, 6.193, 8.866], [3.477, 3.138, 6.507], [2.244, 5.251, 11.67], [4.702, 2.614, 8.588], [4.267, 3.075, 12.621], [6.755, 8.314, 13.965], [3.702, 3.244, 9.781], [4.295, 1.884, 7.204], [8.174, 3.838, 11.232], [2.595, 9.152, 6.158], [4.532, 5.652, 7.518], [8.241, 4.316, 5.21], [0.747, 9.041, 8.077], [3.036, 4.655, 9.231], [2.234, 4.64, 14.301], [8.216, 7.876, 10.661], [7.475, 2.213, 14.479], [8.18, 1.117, 6.172], [0.695, 7.567, 5.8], [9.844, 1.242, 8.181], [0.072, 10.287, 5.978], [0.232, 5.026, 5.329], [1.391, 9.374, 10.587], [2.716, 5.594, 5.743], [6.854, 4.629, 6.024], [5.634, 1.477, 6.391], [7.288, 1.22, 8.583], [8.766, 0.216, 10.495], [9.772, 1.103, 6.53], [10.16, 0.716, 14.814], [5.046, 8.304, 6.971], [3.22, 8.6, 8.701], [7.698, 4.666, 14.313], [7.727, 6.642, 9.814], [6.85, 6.189, 6.534], [1.714, 8.515, 9.286], [0.929, 5.877, 7.758], [10.278, 2.436, 5.731], [1.101, 9.547, 12.169], [7.044, 1.832, 7.086], [0.657, 9.956, 15.176], [2.844, 3.036, 21.651], [2.695, 2.977, 19.498], [1.595, 6.528, 23.238], [5.698, 4.783, 23.662], [9.367, 4.842, 20.074], [0.768, 5.716, 17.118], [0.449, 4.779, 23.664], [1.596, 3.03, 23.238], [6.128, 9.54, 14.928], [8.093, 3.03, 21.652], [9.001, 1.317, 19.888], [3.944, 2.98, 17.879], [9.507, 8.278, 22.134], [6.845, 3.031, 23.238], [6.05, 4.841, 16.466], [10.119, 1.502, 18.019], [0.451, 8.279, 23.658], [4.258, 8.282, 22.133], [5.372, 10.032, 21.848], [9.123, 3.144, 17.981], [7.712, 5.911, 16.101], [9.288, 10.13, 17.893], [0.451, 1.281, 23.661], [8.092, 6.534, 21.651], [1.31, 1.761, 18.851], [4.243, 6.347, 17.995], [5.37, 8.347, 18.421], [2.892, 4.784, 23.61], [2.824, 6.458, 19.483], [0.121, 6.527, 21.848], [6.336, 7.423, 16.855], [3.459, 8.404, 15.475], [9.613, 4.882, 15.986], [8.179, 9.837, 19.59], [1.381, 7.149, 18.362], [0.123, 3.031, 21.847], [2.842, 10.03, 21.65], [9.44, 8.284, 20.05], [9.508, 4.779, 22.135], [7.027, 8.03, 19.492], [7.001, 5.126, 19.159], [5.057, 1.179, 18.207], [0.795, 7.331, 15.757], [8.142, 1.284, 23.609], [1.594, 10.029, 23.235], [9.526, 3.567, 14.462], [4.045, 1.444, 19.957], [6.389, 10.295, 18.86], [9.508, 1.281, 22.134], [5.7, 1.281, 23.663], [6.844, 6.532, 23.237], [8.063, 3.311, 19.578], [2.893, 8.281, 23.608], [8.437, 6.581, 19.553], [2.892, 1.282, 23.603], [8.685, 0.012, 15.131], [8.139, 4.782, 23.606], [4.258, 4.782, 22.134], [4.049, 4.706, 19.996], [8.143, 8.281, 23.61], [8.092, 10.032, 21.652], [5.298, 4.459, 18.303], [5.372, 3.031, 21.849], [2.843, 6.531, 21.651], [5.701, 8.284, 23.66], [6.36, 2.689, 18.734], [0.119, 10.03, 21.848], [9.042, 6.696, 17.561], [4.26, 1.281, 22.132], [6.846, 10.031, 23.239], [5.372, 6.533, 21.846], [1.783, 8.37, 13.125], [4.291, 9.828, 17.492], [0.97, 2.927, 11.866], [8.56, 9.332, 11.541], [5.212, 3.727, 13.798], [9.493, 8.61, 16.249], [3.673, 7.256, 12.279], [0.715, 4.378, 13.867], [4.429, 6.404, 15.691], [1.798, 8.534, 14.917], [3.52, 0.294, 14.539], [1.924, 0.449, 12.503], [2.24, 4.818, 15.941], [7.006, 0.638, 15.167], [5.685, 1.044, 16.236], [4.489, 9.95, 15.705], [10.263, 1.908, 15.964], [4.093, 8.037, 19.941], [1.741, 4.693, 18.712], [3.132, 5.923, 13.937]]}, "run_times": ["melt and quench of 2 cells with the learned potential PET-MAD, 64 runs (164 atoms): 2,429 to 6,359 s each on 4 vCPUs (AMD EPYC, Intel Xeon).", "r²SCAN relaxation in VASP, 128 runs (164 atoms): 1,006 to 4,947 s each on 16 vCPUs (AMD EPYC, Intel Xeon).", "HSE06 single point in VASP, 4 runs (164 atoms): 1,212 to 1,855 s each on 16 vCPUs (AMD EPYC)."]}